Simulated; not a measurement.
{"formula": "Sc6AsS3", "space_group": "P2_1/m", "property": "electric field gradients and quadrupole couplings", "method": {"name": "r²SCAN", "program": "dft", "known_error": "In our tests on 74 crystals, 83 quadrupole couplings of various elements lay typically 10% from the measured ones, and within 25% four times in five, though small ones can be far off."}, "notes": ["The gradients are for atoms at rest. Vzz is the tensor's principal value of largest size. A coupling is the size of eQVzz/h, for the isotope's tabulated quadrupole moment Q (Stone, IAEA, INDC(NDS)-0833, 2021). A site's number counts its element's sites in the structure's order."], "caution": "Some of these results are doubtful; see the notes after them.", "structure": {"cell": {"a": 10.688, "b": 3.663, "c": 10.993, "beta": 113.94}, "sites": [["Sc", "2e", 0.0351, 0.25, 0.4002], ["Sc", "2e", 0.2546, 0.25, 0.7633], ["Sc", "2e", 0.4102, 0.25, 0.5715], ["Sc", "2e", 0.4394, 0.25, 0.1215], ["Sc", "2e", 0.773, 0.25, 0.717], ["Sc", "2e", 0.8985, 0.25, 0.0571], ["As", "2e", 0.7863, 0.25, 0.4393], ["S", "2e", 0.0266, 0.25, 0.7739], ["S", "2e", 0.4086, 0.25, 0.3397], ["S", "2e", 0.6548, 0.25, 0.0581]], "relaxed_in": "r²SCAN", "starting_structure": "a calculated one from the Alexandria database"}, "values": {"sites": {"Sc1": {"Vzz_1e21_V_per_m2": -0.64, "asymmetry": 1.0, "isotope": "45Sc", "quadrupole_coupling_size_MHz": 3.39, "highest_NQR_line_MHz": 0.65}, "Sc2": {"Vzz_1e21_V_per_m2": -1.33, "asymmetry": 0.27, "isotope": "45Sc", "quadrupole_coupling_size_MHz": 7.08, "highest_NQR_line_MHz": 1.51}, "Sc3": {"Vzz_1e21_V_per_m2": -1.28, "asymmetry": 0.07, "isotope": "45Sc", "quadrupole_coupling_size_MHz": 6.82, "highest_NQR_line_MHz": 1.46}, "Sc4": {"Vzz_1e21_V_per_m2": 2.52, "asymmetry": 0.34, "isotope": "45Sc", "quadrupole_coupling_size_MHz": 13.4, "highest_NQR_line_MHz": 2.83}, "Sc5": {"Vzz_1e21_V_per_m2": 2.78, "asymmetry": 0.65, "isotope": "45Sc", "quadrupole_coupling_size_MHz": 14.8, "highest_NQR_line_MHz": 3.03}, "Sc6": {"Vzz_1e21_V_per_m2": 1.68, "asymmetry": 0.69, "isotope": "45Sc", "quadrupole_coupling_size_MHz": 8.91, "highest_NQR_line_MHz": 1.81}, "As": {"Vzz_1e21_V_per_m2": -6.24, "asymmetry": 0.88, "Vzz_axis": "along b", "isotope": "75As", "quadrupole_coupling_size_MHz": 46.9, "highest_NQR_line_MHz": 26.4}, "S1": {"Vzz_1e21_V_per_m2": 0.89, "asymmetry": 0.98, "isotope": "33S", "quadrupole_coupling_size_MHz": 1.5, "highest_NQR_line_MHz": 0.862}, "S2": {"Vzz_1e21_V_per_m2": -0.39, "asymmetry": 0.97, "isotope": "33S", "quadrupole_coupling_size_MHz": 0.654, "highest_NQR_line_MHz": 0.375}, "S3": {"Vzz_1e21_V_per_m2": 1.44, "asymmetry": 0.04, "isotope": "33S", "quadrupole_coupling_size_MHz": 2.42, "highest_NQR_line_MHz": 1.21}}}, "ground_state": {"method": "r²SCAN", "program": "dft", "energy_above_hull_meV_per_atom": 35, "magnetic_order": "none"}, "notes_on_the_results": {"notes": ["By Löwdin's projections, As's p orbital along the axis of Vzz holds 1.39 electrons, and the two across it 1.37 each on average. These counts move charge from anions to cations, so they compare only between sites with like neighbours, and to about 0.03 electron. In our tests an imbalance of under 0.2 electron followed the gradient poorly.", "At Sc1, Sc2, Sc3, Sc4, Sc5, Sc6, S1, S2 and S3, a coarser mesh of k-points may change the gradient by up to a quarter, or by 0.04 × 10²¹ V/m² where it is small.", "Where the asymmetry is near 1, Vzz's sign and axis say little."]}, "run_times": {"this_property": ["r²SCAN single point with electric field gradients, 2 runs (20 atoms): 19 s (216 k-points) and 36 s (504 k-points) on 16 vCPUs (AMD EPYC).", "r²SCAN single point (20 atoms, 216 k-points): 30 s on 16 vCPUs (AMD EPYC).", "Together these used 23 vCPU-minutes."]}}